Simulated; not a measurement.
{"formula": "BaCaHfZrO6", "space_group": "F-43m", "property": "electric field gradients and quadrupole couplings", "method": {"name": "r²SCAN", "program": "dft", "known_error": "In our tests on 74 crystals, 83 quadrupole couplings of various elements lay typically 10% from the measured ones, and within 25% four times in five, though small ones can be far off."}, "notes": ["The gradients are for atoms at rest. Vzz is the tensor's principal value of largest size. A coupling is the size of eQVzz/h, for the isotope's tabulated quadrupole moment Q (Stone, IAEA, INDC(NDS)-0833, 2021).", "Spin–orbit coupling is left out, which can move the gradients at and beside Hf. In our tests it moved some heavy elements' by next to nothing, and Bi's in Bi₂Se₃ by over half.", "The remaining notes are on the crystal's structure and ground state.", "The gap in r²SCAN is typically 20 to 30% too narrow, by our tests."], "values": {"sites": {"Ba": {"Vzz_1e21_V_per_m2": 0.0}, "Ca": {"Vzz_1e21_V_per_m2": 0.0}, "Hf": {"Vzz_1e21_V_per_m2": 0.0}, "Zr": {"Vzz_1e21_V_per_m2": 0.0}, "O": {"Vzz_1e21_V_per_m2": 2.13, "asymmetry": 0.64, "Vzz_axis": "along ⟨110⟩", "isotope": "17O", "quadrupole_coupling_size_MHz": 1.32, "highest_NQR_line_MHz": 0.37}}}, "structure": {"cell": {"a": 8.292}, "sites": [["Ba", "4a", 0, 0, 0], ["Ca", "4b", 0.5, 0.5, 0.5], ["Hf", "4c", 0.25, 0.25, 0.25], ["Zr", "4d", 0.75, 0.75, 0.75], ["O", "24g", 0.0009, 0.25, 0.25]], "relaxed_in": "r²SCAN", "starting_structure": "a calculated one from the Materials Project"}, "ground_state": {"method": "r²SCAN", "program": "dft", "energy_above_hull_meV_per_atom": 102, "magnetic_order": "none"}, "notes_on_the_results": {"notes": ["By Löwdin's projections, O's p orbital along the axis of Vzz holds 1.67 electrons, and the two across it 1.68 each on average. These counts move charge from anions to cations, so they compare only between sites with like neighbours, and to about 0.03 electron. In our tests an imbalance of under 0.2 electron followed the gradient poorly."]}, "run_times": {"this_property": ["r²SCAN single point with electric field gradients (10 atoms, 7×7×7 k-mesh): 8 s on 4 vCPUs (AMD EPYC).", "r²SCAN single point (10 atoms, 7×7×7 k-mesh): 9 s on 4 vCPUs (AMD EPYC).", "Together these used 68 vCPU-seconds."]}}